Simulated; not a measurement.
{"formula": "ZnV2O6", "space_group": "C2/m", "property": "core-level shift in X-ray photoemission", "of": {"line": "Zn 2p", "reference": "zinc, in space group 194"}, "method": {"name": "r²SCAN without spin–orbit coupling, with a core electron taken out of one atom in a supercell of 54 atoms, and the valence electrons relaxed (ΔSCF). Our own script subtracts the reference crystal's result", "program": "VASP 6.6.1, with our DFT code and pydefect 0.10.1 for a charged supercell's images", "known_error": "In our tests on 16 lines of oxides with a gap, 11 shifts were 0.4 to 1.5 eV above the measured ones, by 1.1 on average, and the others, which were Ti's and those of the narrow-gap Bi₂O₂Se, were up to 0.8 below them."}, "notes": ["The hole leaves the supercell charged. The screening part includes a correction of +0.46 eV for its periodic images, with the electrons' permittivity of 4.7 to 5.9 that our DFT code gives in r²SCAN.", "Counted from the valence band's top, as the known error's measurements of such crystals are too, a shift tells as much of that top as of the atom's charge. Counted from the Fermi level, as most spectra are, the line would lie higher by up to that top's real distance from the conduction band. The top is r²SCAN's, whose error differs between kinds of state, so a small shift between two crystals with unlike tops may be the functional's.", "A positive shift is a higher binding energy than the reference's. The initial-state part is from the level's depth in the ground state, and the screening part is positive where the hole is screened less well than in the reference. Satellites, vibrations and surfaces are left out.", "The level's depth is from the crystal's own cell, and the screening part from two runs of the supercell with the same settings, with the hole and without. There the hole's atom is a species of its own, and the others may have softer PAW files.", "The reference was calculated at its measured structure.", "The remaining notes are on the crystal's structure and ground state.", "A measured crystal that otherwise matches it is reported with a distortion to a lower symmetry, which the calculated one lacks.", "In our tests on thirteen oxides of pentavalent V, the gap in r²SCAN was from 13% narrower than the measured one to 30% wider, and more often wider."], "values": {"binding_energy_from_the_valence_band_top_eV": 1019.53, "binding_energy_shift_eV": -2.27, "initial_state_part_eV": -4.08, "screening_part_eV": 1.81, "counted_from": "the valence band's top", "reference_counted_from": "the Fermi level"}, "structure": {"cell": {"a": 9.265, "b": 3.478, "c": 6.632, "beta": 110.34}, "sites": [["Zn", "2a", 0, 0, 0], ["V", "4i", 0.1958, 0, 0.6607], ["O", "4i", 0.0379, 0, 0.7276], ["O", "4i", 0.3059, 0, 0.4325], ["O", "4i", 0.3458, 0, 0.8888]], "relaxed_in": "r²SCAN", "starting_structure": "a calculated one from the Materials Project"}, "ground_state": {"method": "r²SCAN", "program": "our DFT code", "energy_above_hull_meV_per_atom": 4, "magnetic_order": "none"}, "run_times": {"this_property": ["Our DFT code, r²SCAN DFPT permittivity and Born charges with their ground state (9 atoms, 200 k-points, further k-points of its own for the field's response): 6 s on 16 vCPUs (AMD EPYC).", "pydefect, image-charge correction: 2 s on 4 vCPUs (AMD EPYC).", "Its runs, timed or not, include those on its reference."]}}